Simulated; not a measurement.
{"formula": "FrGeF5", "space_group": "Imma", "property": "band gap", "method": {"name": "HSE06, without phonons or spin–orbit coupling, but for the values that name the coupling", "program": "dft"}, "notes": ["The change that spin–orbit coupling makes to the gap is from HSE06 made self-consistent with it.", "Coordinates of k are in the reciprocal axes of the conventional cell.", "The remaining notes are on the crystal's structure and ground state.", "Nearly all the compounds of Fr from which the hull is built are copies of like elements' compounds, so a missing competing phase is likelier than usual."], "structure": {"cell": {"a": 7.637, "b": 8.424, "c": 8.326}, "sites": [["Fr", "4e", 0, 0.25, 0.722], ["Ge", "4c", 0.25, 0.25, 0.25], ["F", "4e", 0, 0.25, 0.2927], ["F", "8g", 0.25, 0.0406, 0.25], ["F", "8i", 0.2126, 0.25, 0.0412]], "relaxed_in": "r²SCAN", "starting_structure": "a guess, made by putting other elements into another crystal's structure, with its cell estimated from like compounds, by learned potentials and a fit to DFT's volumes"}, "values": {"band_gap_eV": 7.74, "gap_type": "indirect, but nearly direct", "valence_top_at": "zone-boundary point k = (0, 1, 0)", "conduction_bottom_at": "Γ", "least_direct_gap_eV": 7.76, "least_direct_gap_at": "Γ", "band_gap_with_spin_orbit_eV": 7.33, "gap_type_with_spin_orbit": "indirect", "least_direct_gap_with_spin_orbit_eV": 7.43}, "ground_state": {"method": "r²SCAN", "program": "dft", "energy_above_hull_meV_per_atom": 0, "band_gap_eV": 6.28, "band_gap_with_spin_orbit_eV": 6.29, "magnetic_order": "none"}, "notes_on_the_results": {"on_the_method": {"known_error": "In our tests on 19 halides to which it gave over 6 eV, HSE06 was 2 eV narrower than the measured gap on average."}}, "run_times": {"this_property": ["HSE06 single point with band energies (14 atoms, 3×3×3 k-mesh, bands at 6 k-points): 22 s on 16 vCPUs (AMD EPYC).", "HSE06 single point (14 atoms, 16 k-points): 9 s on 16 vCPUs (AMD EPYC).", "HSE06+SOC single point (14 atoms, 16 k-points): 2.4 min on 32 vCPUs (AMD EPYC).", "Together these used 86 vCPU-minutes."]}}